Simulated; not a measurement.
{"title": "The resistivity that dilute Nb adds to Ta", "method": "Plane-wave PAW DFT in our DFT code, at 570 eV with a Fermi–Dirac smearing of 0.1 eV. In a small cell of 64 sites, r²SCAN relaxed each defect from one or more shaken starts with no symmetry, and the lowest end was searched for lower electronic and magnetic states in each functional but LAK, which is run without spin, and only where r²SCAN finds no moment. A moment that gains under 0.01 eV is dropped. That form, and up to two within 0.2 eV of it, were then relaxed with their symmetry held in a large cell of 216 sites at the crystal's own lattice, which chose between them. The resistivity is that of a lone defect in the infinite metal, to all orders in the large cell's self-consistent potential (on 4×4×4 k-points), and is averaged over its equivalent sites and orientations. One at.% is one defect for each 100 of the crystal's atoms. PBEsol, RPBE and LAK take the same structure, scaled to their own volume of the crystal. It's the cold, dilute limit, with no phonons, clusters or Kondo effect, and with no spin–orbit coupling unless that is named.", "our tests": "In our r²SCAN tests on about ten symmetric defects in six good metals, a denser mesh or a smearing of 0.04 eV changed the resistivity by at most 2%, and a cell of half the size by at most 4% (or 5% for one very weak scatterer). On 28 impurities' places, about twice as many fresh starts of the same kinds found nothing lower by more than about 0.01 eV, but other kinds of start often did. The functionals' spread is no bound on the error. Where H, B, C, N, O, F, P, S, Cl or Ar stands for a host atom, it was also searched from farther off that site. That found a lower form or pair at about one site in five, as their records say. Other guests had that search only in a few roomy hosts. About 600 of the searched sites also had a wider search in VASP, which led to a still lower form or pair at about 4% of them, so some of the rest probably have one too.", "lab check": "This method passed its lab check on elemental metals. The main method differed from the measured residual resistivities of 67 solutes and vacancies, in 12 elemental metals, by 30% on average, where our limit for passing is 35%. The 6 vacancies were off by a factor of 1.6 on average (5 too high), and the 12 solutes in cobalt by a factor of 1.6 on average (11 too low). The worst was a magnetic solute, too low by a factor of 4.9 in r²SCAN, but within a quarter in three other functionals. The main method differed from 6 less certain values, among them Ru's only two, by a factor of 2.3 on average. We found no measurement for Rh, Ir or a compound.", "host": {"formula": "Ta", "structure": "bcc", "space group": "Im-3m (229)", "a, b and c in r²SCAN, Å": [3.305, 3.305, 3.305]}, "defects": [{"defect": "Nb on the Ta site", "the added resistivity in the dilute limit, in µΩ·cm per at.%, as a mean over directions": {"r²SCAN": 0.18, "PBEsol": 0.15, "RPBE": 0.175, "LAK": 0.254}, "the methods' range, as % of their mean": 55, "that resistivity from the small cell, in r²SCAN": {"relaxed": 0.19, "with the host's atoms left on their sites": 0.074, "relaxed, with spin–orbit coupling": 0.261}, "the relaxed defect, in r²SCAN": {"nearest atoms' distances from it, Å (and those of their sites in the perfect crystal)": ["8 Ta at 2.85 (2.86)", "6 Ta at 3.32 (3.31)"], "largest move of a host atom, Å": 0.02, "swelling of the crystal at a fixed number of sites, Å³, from the stress": 0.0, "Bader charge, e": 0.16}, "search": {"starts": 1}, "doubts": ["Some of these results are doubtful; see the notes after them."], "notes_on_the_results": {"doubts": ["Spin–orbit coupling, which these values lack, raises the small cell's by 37%."]}}], "series": ["The resistivity of Nb in place of an atom in conductors for wiring", "The resistivity of foreign atoms on the Ta site of Ta"], "structures, in r²SCAN": {"crystal": {"primitive vectors, Å": [[-1.6527, 1.6527, 1.6527], [1.6527, -1.6527, 1.6527], [1.6527, 1.6527, -1.6527]], "atoms, Å": ["Ta 0 0 0"], "supercell, in primitive vectors": [[6, 0, 0], [0, 6, 0], [0, 0, 6]]}, "Nb on the Ta site": {"place in the crystal, Å": [0.0, 0.0, 0.0], "nearest atoms, from there": ["Nb 0 0 0", "Ta 1.647 1.647 -1.647", "Ta -1.647 -1.647 1.647", "Ta 1.647 -1.647 1.647", "Ta -1.647 1.647 -1.647", "Ta -1.647 1.647 1.647", "Ta 1.647 1.647 1.647", "Ta 1.647 -1.647 -1.647", "Ta -1.647 -1.647 -1.647", "Ta 3.323 0 0", "Ta -3.323 0 0", "Ta 0 3.323 0", "Ta 0 0 3.323", "Ta 0 -3.323 0", "Ta 0 0 -3.323", "Ta 0 -3.303 3.303", "Ta 0 3.303 -3.303", "Ta -3.303 0 3.303", "Ta 3.303 3.303 0", "Ta 3.303 0 3.303", "Ta -3.303 3.303 0", "Ta 0 3.303 3.303", "Ta 0 -3.303 -3.303", "Ta 3.303 0 -3.303", "Ta 3.303 -3.303 0", "Ta -3.303 0 -3.303", "Ta -3.303 -3.303 0"]}}, "run_times": ["r²SCAN relaxation of the perfect crystal in our DFT code (1 atoms): 8 s on 8 vCPUs (AMD EPYC).", "r²SCAN relaxations from several starts, without symmetry, in our DFT code (64 atoms): 1,409 s on 16 vCPUs (Intel Xeon 6975P-C).", "r²SCAN search for lower electronic states in our DFT code (64 atoms): 2,056 s on 16 vCPUs (Intel Xeon).", "PBEsol stresses of the perfect crystal, for its volume, in our DFT code (1 atoms): 8 s on 8 vCPUs (AMD EPYC).", "PBEsol search for lower electronic states in our DFT code (64 atoms): 418 s on 16 vCPUs (Intel Xeon).", "RPBE stresses of the perfect crystal, for its volume, in our DFT code (1 atoms): 8 s on 8 vCPUs (AMD EPYC).", "RPBE search for lower electronic states in our DFT code (64 atoms): 586 s on 16 vCPUs (Intel Xeon).", "r²SCAN relaxation in our DFT code (216 atoms): 633 s on 16 vCPUs (Intel Xeon 6975P-C).", "r²SCAN residual resistivity in our DFT code, in which at least one calculation stopped for want of memory: 1,054 s on 16 vCPUs (AMD EPYC 9755).", "r²SCAN residual resistivity in our DFT code (216 atoms): 35 s on one H100.", "PBEsol residual resistivity in our DFT code, in which at least one calculation stopped for want of memory: 701 s on 16 vCPUs (AMD EPYC 9755).", "PBEsol residual resistivity in our DFT code (216 atoms): 38 s on one H100.", "RPBE residual resistivity in our DFT code, in which at least one calculation stopped for want of memory: 516 s on 16 vCPUs (Intel Xeon 6975P-C).", "RPBE residual resistivity in our DFT code (216 atoms): 33 s on one H100.", "LAK stresses of the perfect crystal, for its volume, in our DFT code (1 atoms): 8 s on 8 vCPUs (AMD EPYC).", "LAK residual resistivity in our DFT code, in which at least one calculation stopped for want of memory: 314 s on 16 vCPUs (Intel Xeon 6975P-C).", "LAK residual resistivity in our DFT code (216 atoms): 37 s on one H100.", "r²SCAN residual resistivity in our DFT code, 2 runs (64 atoms): 145 to 275 s each on 16 vCPUs (Intel Xeon, Intel Xeon 6975P-C).", "r²SCAN+SOC residual resistivity in our DFT code, in which at least one calculation stopped for want of memory: 791 s on 16 vCPUs (Intel Xeon 6975P-C).", "r²SCAN+SOC residual resistivity in our DFT code (64 atoms): 32 s on one H100.", "r²SCAN single point on the perfect supercell in our DFT code, 2 runs (64 to 216 atoms): 75 to 311 s each on 16 vCPUs (Intel Xeon, Intel Xeon 6975P-C).", "PBEsol single point on the perfect supercell in our DFT code (216 atoms): 241 s on 16 vCPUs (Intel Xeon 6975P-C).", "RPBE single point on the perfect supercell in our DFT code (216 atoms): 141 s on 16 vCPUs (AMD EPYC).", "r²SCAN stresses of the perfect crystal, for its volume, in our DFT code (1 atoms): 9 s on 8 vCPUs (AMD EPYC)."]}